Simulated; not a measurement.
{"formula": "Ca2MgRh5B2", "space_group": "P4/mbm", "property": "optical response and colour of a metal", "method": {"name": "r²SCAN", "program": "dft", "known_error": "In our tests on 21 metals, its reflectance near 633 nm missed the measured one by 4 percentage points in the median, but by 19 to 28 in copper, TiN and AuAl₂, and in an earlier test by 38 in VN."}, "notes": ["The spectrum is that of independent particles, without local fields or spin–orbit coupling. The free electrons' damping isn't calculated, but taken as 0.1 eV. The transitions between bands are smeared by 0.1 eV, and their lifetimes, which would smooth peaks and dips, are left out.", "A reflectance is a flat surface's at normal incidence, and the colour is that of its mirror reflection in daylight. They and ε are means over polarisations. The film is free-standing and has that mean ε, and the sunlight is AM1.5G. The sphere is far smaller than the wavelength, and a value for a range is a mean over photon energy.", "The lowest plasmon is taken as the first energy at which ε₁ rises through zero with an ε₂ under 2, or under 5 if that zero is sharp. The strongest peak of energy loss can lie far higher. Over 8 eV ε₁ often grazes zero, so the plasmon can be many eV wide, and another zero could have counted. Its energy hasn't been tested against measurement."], "values": {"unscreened_plasma_energy_of_free_electrons_eV": 4.38, "least_unscreened_plasma_energy_over_polarisations_eV": 3.29, "polarisation_of_plasmon_and_onset": "along c", "lowest_plasmon_eV": 12.65, "interband_onset_eV": null, "reflectance_percent": {"450 nm": 47, "550 nm": 49, "633 nm": 50, "650 nm": 51}, "permittivity_at_633_nm": {"ε1": -1.5, "ε2": 14}, "interband_ε2": {"0.5 eV": 65, "0.75 eV": 43, "1 eV": 26, "1.25 eV": 21, "1.5 eV": 18, "2 eV": 14, "3 eV": 8.3, "5 eV": 6.5}, "plasmonic_quality_−ε1/ε2_at_633_nm": 0.11, "colour_CIELAB": {"L*": 76, "a*": 0, "b*": 2, "C*": 2}, "sunlight_absorbed_by_an_opaque_piece_percent": 41, "daylight_through_a_10_nm_film_percent": 32, "width_of_hyperbolic_range_eV": 0.0, "absorption_of_a_small_sphere_in_water_um2_per_um3": {"400 to 700 nm": 22, "700 to 1350 nm": 6.6}, "mean_interband_ε2_from_800_to_2500_nm": 32}, "structure": {"cell": {"a": 9.768, "c": 3.007}, "sites": [["Ca", "4g", 0.1771, 0.6771, 0], ["Mg", "2a", 0, 0, 0], ["Rh", "2c", 0, 0.5, 0.5], ["Rh", "8j", 0.0697, 0.2264, 0.5], ["B", "4g", 0.3772, 0.8772, 0]], "relaxed_in": "r²SCAN", "starting_structure": "a calculated one from the Alexandria database"}, "ground_state": {"method": "r²SCAN", "program": "dft", "energy_above_hull_meV_per_atom": 0, "magnetic_order": "none"}, "notes_on_the_results": {"notes": ["The free electrons' plasma energy is 4.38 eV (3.3 across c and 6.0 along c). The plasmon is given for light polarised along c, where the crystal conducts best. That polarisation's ε₁ first rises through zero at 2.29 eV, but with an ε₂ of 12 that is too damped to count as a plasmon. The lowest zero that is sharp, or has little loss, is the plasmon at 12.65 eV.", "For light polarised along c, the ε₂ of the transitions between bands is already over 1 at 0.3 eV, the lowest energy that is looked at, so no onset is given. A clear window, in which it stays under 1 just above the plasmon, is looked for only where the plasmon lies under 5 eV.", "At 633 nm, depending on the polarisation, it reflects 51% across c and 49% along c, a contrast of 2 points.", "The absorption of a small sphere of it in water has no strong, clear peak between 0.5 and 5 eV, but rises to 59 μm² per μm³ by 5 eV. The sphere's plasmon needs ε₁ near −3.5 and a small ε₂.", "From 4.45 eV to 6.06 eV, ε₁ is negative for one polarisation and positive for another, and that is the widest of several such stretches. But to count as hyperbolic it has to be larger in size than ε₂ in both, and no such range is 0.05 eV wide. Within that stretch it comes nearest at 4.94 eV, where ε is 1.3 + 6.5i across c and −1.3 + 6.7i along c."]}, "run_times": {"this_property": ["r²SCAN single point with independent-particle optics (20 atoms, 224 k-points, 112-point k-mesh for the optics, 282 bands, k·p interpolation between the k-points): 3.2 min on 4 vCPUs (AMD EPYC)."]}}